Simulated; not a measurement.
{"formula": "NaCeTi2O6", "space_group": "Pmn2_1", "property": "orbital make-up of the electronic states", "method": {"name": "r²SCAN+U (U = 1 eV on Ce and 1.4 eV on Ti), with Löwdin's projections of the states", "program": "dft", "known_error": "We haven't tested it with a U on an f shell, and without a U another choice of orbitals often changes a share by 10 to 60% of itself, and typically moves a centre by 0.1 eV, or by 0.3 for an early metal's d and 0.7 for a metal's p."}, "notes": ["The DFT code projects the states on free atoms' orbitals, made orthogonal by Löwdin's method, and our own script averages over energy, so counts and shares are approximate.", "A shell's centre is the mean energy of the middle 80% of its filled states, over all its element's atoms, and its marks are the means around their 10% and 90% points. Its count includes its share of the bonds, so a formally empty shell has one too.", "What a shell has below the lowest energy that is counted, as in the 2s bands of N, O and F, is left out, so its count can be short.", "Energies are from the valence-band top, and states are counted down to −12 eV. A shell may have gaps between its marks, so its centre is a mean and needn't be a level. Weight in a distant band can pull a mark far out, and the centre too.", "The U lowers the filled states of the shell that it acts on and raises the empty ones, so these figures depend on its size.", "The shares of the highest filled and the lowest empty state are means over any states that are degenerate with them. Those within 0.3 eV can differ, since a flatter band nearby can outweigh that state.", "The rest of the states lies in shells that aren't named, such as most elements' outer s, or in no orbital, as between the atoms. Most metals' empty p shells aren't projected on, so their neighbours' counts and shares take in part of that weight.", "The d shell of Ce is wide enough to take in part of the neighbours' states, so its weight in the filled states can be too high.", "These states are calculated without spin–orbit coupling, which would split Ce 4f.", "The remaining notes are on the crystal's structure and ground state.", "In our tests on UO₂, CeO₂ and CeF₃, the gap in r²SCAN+U was about 1 to 3 eV too narrow (against the measured gaps in Chen and Kaltsoyannis, J. Phys. Chem. C 126, 11426, 2022; Lukens et al., Chemical Science, 2023; and Itoh et al., Journal of Luminescence, 2009).", "r²SCAN+U can choose the wrong magnetic order, or give one to a crystal that really has none."], "caution": "The crystal's structure or ground state is in some doubt; see the notes after the results.", "values": {"filled_shells": {"Ce 5d": {"electrons_per_atom": 1.2, "centre_eV": -4.84, "lower_mark_eV": -6.1, "upper_mark_eV": -3.1}, "Ce 4f": {"electrons_per_atom": 1.2, "centre_eV": -0.41, "lower_mark_eV": -3.7, "upper_mark_eV": 0.0}, "Ti 3d": {"electrons_per_atom": 1.9, "centre_eV": -5.16, "lower_mark_eV": -6.2, "upper_mark_eV": -3.4}, "O 2p": {"electrons_per_atom": 4.9, "centre_eV": -4.16, "lower_mark_eV": -6.0, "upper_mark_eV": -2.5}}, "shares_within_0.3_eV_of_the_valence_band_top_percent": {"Ce 4f": 92, "Ti 3d": 5, "O 2p": 3}, "shares_within_0.3_eV_of_the_conduction_band_bottom_percent": {"Ti 3d": 89, "Ce 4f": 4, "O 2p": 4, "Ce 5d": 3, "the rest": 1}, "shares_of_the_highest_filled_state_percent": {"Ce 4f": 94, "O 2p": 4, "Ti 3d": 2}, "shares_of_the_lowest_empty_state_percent": {"Ti 3d": 94, "Ce 5d": 4, "Ce 4f": 1, "O 2p": 1, "the rest": 1}}, "structure": {"cell": {"a": 7.694, "b": 5.466, "c": 5.424}, "sites": [["Na", "2a", 0, 0.2249, 0], ["Ce", "2a", 0, 0.7168, 0.4895], ["Ti", "4b", 0.2487, 0.2459, 0.4937], ["O", "2a", 0, 0.261, 0.5623], ["O", "2a", 0, 0.7629, 0.9279], ["O", "4b", 0.2142, 0.9646, 0.283], ["O", "4b", 0.2161, 0.4691, 0.2176]], "relaxed_in": "r²SCAN+U (U = 1 eV on Ce and 1.4 eV on Ti)", "starting_structure": "a guess, made by putting other elements into another crystal's structure, and relaxing or resizing it with learned potentials"}, "ground_state": {"method": "r²SCAN+U", "program": "dft", "energy_above_hull_meV_per_atom": 0, "magnetic_order": "antiferromagnetic", "kind_of_order_is_decided_in_this_method": false}, "notes_on_the_results": {"notes": ["The remaining notes are on the crystal's structure and ground state.", "The magnetic order is undecided, since the lowest states are too close to rank with confidence.", "The gap depends on the order: in r²SCAN+U and on the same k-points, another state, with a net moment of 1.0 μB per formula unit, has a gap that is 0.11 eV narrower.", "The electrons with a U may settle in several states, and this is the lowest that a search found in this cell."]}, "run_times": {"this_property": ["r²SCAN+U single point with density of states (20 atoms, 144 k-points, 800-point k-mesh for the density of states, spin-polarised): 3.8 min on 16 vCPUs (Intel Xeon)."]}}